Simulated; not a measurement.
{"formula": "AgBO2", "space_group": "C2/c", "property": "relaxed structure and formation energy", "method": {"name": "r²SCAN+rVV10", "program": "dft", "known_error": "On layered crystals in our tests, it missed measured formation enthalpies by 0.08 eV per atom and volumes by 1.9% on average. Its competing phases and elements may have used any of our builds. Put on one zero, their energies agreed within 0.13 meV per atom in nine of ten, but about one magnetic run in fifty ended in another state."}, "notes": ["A learned potential took the relaxation's first steps, and DFT finished it. No distortion of lower symmetry was looked for, except any that an order of spins or orbitals brings, so the crystal may be unstable against one.", "The hull is built from a list of measured and predicted phases of these elements, in the same method. Most of those were relaxed by a learned potential and then loosely by DFT, which in a few left the potential's cell as it was.", "In our tests the cohesive energies of 22 transition metals missed by 0.4 eV per atom on average, and a compound carries its elements' errors in proportion.", "The formation energy is relative to fcc Ag, α-rhombohedral B and O₂ molecules.", "r²SCAN+rVV10 puts Cu's and Ag's filled d levels too high, so such a compound's gap is typically 0.8 to 1.5 eV too narrow, and can close."], "structure": {"cell": {"a": 6.25, "b": 8.13, "c": 4.022, "beta": 110.76}, "sites": [["Ag", "4e", 0, 0.1245, 0.25], ["B", "4e", 0, 0.5022, 0.25], ["O", "8f", 0.1294, 0.4054, 0.5698]], "relaxed_in": "r²SCAN+rVV10", "before_relaxation": {"source": "a calculated one from the Alexandria database", "space_group": "C2/c", "cell": {"a": 6.25, "b": 8.535, "c": 4.089, "beta": 109.67}, "sites": [["Ag", "4e", 0, 0.1238, 0.25], ["B", "4e", 0, 0.5017, 0.25], ["O", "8f", 0.1288, 0.4093, 0.5648]]}}, "values": {"formation_energy_eV_per_atom": -1.624, "energy_above_hull_meV_per_atom": 87, "cohesive_energy_eV_per_atom": 5.42, "band_gap_eV": 1.97, "gap_is_direct": false, "least_direct_gap_eV": 2.05, "density_g_per_cm3": 5.24, "volume_Å3_per_atom": 11.94, "magnetic_order": "none", "dimensions_of_bonding": 3, "is_polar": false, "nearest_neighbours_Å": {"B–O": 1.47, "Ag–O": 2.18}, "neighbours": {"Ag": "4 O (2 at 2.18 and 2 at 2.60 Å, the nearest two 167° apart) and 2 Ag at 2.85 Å [AgO₄, with angles of 58, 80, 112 and 167°]", "B": "4 O (2 at 1.47 and 2 at 1.48 Å)", "O": "2 B at 1.47 and 1.48 Å (86° apart) and 2 Ag at 2.18 and 2.60 Å"}, "lowest_mixture_of_other_formulas": [{"formula": "Ag3B5O9", "space_group": "P2_12_12_1", "share_of_atoms": 0.85, "formation_energy_eV_per_atom": -1.985, "structure_is_from": "the Materials Project"}, {"formula": "Ag3O", "space_group": "P-31m", "share_of_atoms": 0.1, "formation_energy_eV_per_atom": -0.144, "structure_is_from": "the Materials Project"}, {"formula": "AgO", "space_group": "P2_1/c", "share_of_atoms": 0.05, "formation_energy_eV_per_atom": -0.188, "structure_is_from": "the Materials Project"}], "energy_above_that_mixture_meV_per_atom": 87}, "notes_on_the_results": {"notes": ["Through its 4 O, Ag shares edges with 2 Ag and 1 B, and corners with 6 B. Through its 4 O, B shares edges with 1 Ag and 2 B, and corners with 6 Ag.", "The strongest bonds, judged by their lengths, form a three-dimensional network, which would be layers without the Ag–O bonds of 2.60 Å or more.", "Another structure of this formula, one from the Materials Project in space group Pbcn, lies 85 meV per atom below the crystal. That structure has a formation energy of −1.709 eV per atom and 11.1 Å³ per atom, and is listed with 128 atoms in its primitive cell. On its own mesh of k-points, that structure's gap is 1.6 eV in r²SCAN+rVV10.", "No moments survive from a start with parallel spins.", "The band gap is indirect, from a point near k = (0.14, 0, 0.12) to Γ. At their nearest, the two edges' k-points lie 0.29 Å⁻¹ apart. The least direct gap lies at Γ. Here k is in the reciprocal axes of the conventional cell."]}, "run_times": {"relaxation_and_ground_state": ["The learned potential PET-MAD, first guess at the structure, which DFT may not use (8 atoms): 11 s on 4 vCPUs (AMD EPYC).", "r²SCAN+rVV10 single point (8 atoms, 96 k-points, spin-polarised): 10 s on 4 vCPUs (AMD EPYC).", "r²SCAN+rVV10 relaxation (8 atoms, 96 k-points, 7 steps): 10 s on 4 vCPUs (AMD EPYC).", "r²SCAN+rVV10 relaxation (8 atoms, 441 k-points, 2 steps): 7 s on 16 vCPUs (AMD EPYC).", "r²SCAN+rVV10 single point with band energies, 3 runs (8 atoms, 96 k-points): from 7 s (bands at 15 k-points) to 15 s (bands at 173 k-points) on 4 vCPUs (AMD EPYC), summing to 29 s.", "Together these used 5.9 vCPU-minutes."]}}